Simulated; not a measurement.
{"formula": "NiPt2S4", "space_group": "Fd-3m", "property": "refractive index and optical absorption", "method": {"name": "r²SCAN by independent particles, moved to HSE06's gap, without excitons, local fields, phonons or spin–orbit coupling", "program": "dft", "known_error": "In our tests on 54 crystals with direct gaps over 1.2 eV, it missed the refractive index measured below the gap by 3% on average, while Abbe numbers were about a quarter too high, and absorption near the edge was often only half the measured."}, "notes": ["If p, d or f levels of Pt form a band edge, spin–orbit coupling mixes them, which can brighten a weak or forbidden transition, though not one that parity forbids.", "The onsets share the error of HSE06's gap. In our tests on eight compounds of Cr, Fe, Co or Ni without moments, HSE06's gap was always wider than the measured one, by 0.5 to 2.3 eV, about as much as it lay above plain r²SCAN's.", "Coordinates of k are in the reciprocal axes of the conventional cell."], "caution": "Some of these results are doubtful; see the notes after them.", "structure": {"origin_choice": 2, "cell": {"a": 9.801}, "sites": [["Ni", "8a", 0.125, 0.125, 0.125], ["Pt", "16d", 0.5, 0.5, 0.5], ["S", "32e", 0.2548, 0.2548, 0.2548]], "relaxed_in": "r²SCAN", "starting_structure": "a calculated one from the Alexandria database"}, "values": {"refractive_index_at_long_wavelengths": 4.75, "electronic_permittivity": 22.6, "refractive_index_at_589_nm": 4.59, "abbe_number": null, "onset_of_direct_absorption_at_1_per_μm_eV": 1.13, "onset_above_band_gap_eV": 0.62, "onset_of_direct_absorption_at_10_per_μm_eV": 1.34, "direct_absorption_at_589_nm_per_μm": 78, "efficiency_of_an_ideal_solar_cell_0.5_μm_thick_by_direct_absorption_percent": 9.7}, "ground_state": {"method": "r²SCAN", "program": "dft", "energy_above_hull_meV_per_atom": 43, "magnetic_order": "none"}, "notes_on_the_results": {"notes": ["Every transition is moved up by 0.45 eV, which makes the least direct gap 1.13 eV, as in HSE06. The band gap in HSE06 is 0.51 eV, and without phonons nothing is absorbed between the two.", "The transition across r²SCAN's least direct gap, at a point near k = (0.77, 0.08, 0), is weak: its Kane energy 2|p|²/m is 0.22 eV, as a mean over polarisations. That is summed over the 2 transitions within about 0.03 eV of the lowest. The first transition at that point whose mean Kane energy is 1 eV or more lies 0.11 eV higher.", "Up to 8 eV, the mean ε₂, smoothed by 0.1 eV, has peaks of 36 at 2.0 eV, 11 at 4.2 eV and 8.8 at 6.4 eV.", "Light of 589 nm lies above the direct gap, so the index there is the real part of a complex one, which we haven't tested and which can change fast with the wavelength. The index doesn't rise from 656 nm to 486, where it is 5.34 and 3.00, so it has no Abbe number.", "Sunlight (AM1.5G) offers 66.4 mA/cm² above the band gap of 0.51 eV, of which a film 500 nm thick on a mirror, with no reflection at its front, absorbs 43.2 by direct transitions. With only the radiative loss of a perfect absorber with that gap, a film's efficiency would be 9.7%. With so indirect a gap a real film also absorbs with a phonon's help, as silicon does, and could be far more efficient.", "The remaining notes are on the crystal's structure and ground state.", "In r²SCAN, a gap as narrow as this crystal's is often half the real one, or less."]}, "run_times": {"this_property": ["HSE06 single point with band energies (14 atoms, 4×4×4 k-mesh, bands at 2 k-points): 22 s on 16 vCPUs (AMD EPYC).", "HSE06 single point (14 atoms, 4×4×4 k-mesh): 10 s on 16 vCPUs (AMD EPYC).", "r²SCAN single point with independent-particle optics (14 atoms, 5×5×5 k-mesh, 156 bands, k·p interpolation between the k-points): 37 s on 4 vCPUs (AMD EPYC).", "r²SCAN single point with independent-particle optics (14 atoms, 5×5×5 k-mesh, 1 k-point for the optics, 50 empty bands): 17 s on 4 vCPUs (AMD EPYC).", "Together these used 12 vCPU-minutes."]}}